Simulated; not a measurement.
{"material": "amorphous SiO₂/largely crystalline HfO₂ with an oxide layer of 75% Pr and 25% Sr", "family": "dipole layers between amorphous silica and largely crystalline hafnia", "design": {"dopant": "Sr", "codopant": "Pr", "share": 75}, "added_cations_1e14_per_cm2": {"Pr": 5.44, "Sr": 1.81}, "method": "Learned potentials made this structure. NEP89 quenched the two films, and PET-MAD relaxed them, and then, with every mass set to 25 u, melted the middle of the stack at 5000 K, held it at 3200 K for 4.5 ps, cooled it to 1400 K in 9 ps and then to 100 K, and relaxed it. r²SCAN in our DFT code at 500 eV (PAW, Γ point, dipole correction) then relaxed it for up to 12 steps, towards 0.12 eV/Å. Atoms tagged 0 stayed where the potentials put them, and those tagged 2 moved as one body. The undoped stacks' and crystalline oxides' values were calculated beforehand in our DFT code, with the same PAW files. A threshold shift is the vacuum step of a blank, which is the same stack with a layer of HfO₂, less this stack's. The learned potential is poor for open 4f shells, so it melted La in place of Pr, and only the DFT relaxation tells the two apart. There Pr is trivalent, with its 4f electrons held in the core, so their levels are left out of the gap.", "check_against_measurements": "This method missed its check: for six elements, differences between mean shifts were 0.32 V off, where 0.25 was allowed and predicting no change gives 0.44. That supports a large change's direction, and not its size. The other quantities are unchecked. No measured shift was compared for Pr. Measured with Sr alone, in other stacks: the most negative of five caps of unknown dose (Kirsch et al., Applied Physics Letters, 2008), whose shifts were 0.25 to 0.6 V in size (Sivasubramani et al., VLSI Symposium 2007).", "limits": "There is no silicon channel, gate metal or fixed charge, and the layer was put at the interface by hand. The potentials have no explicit long-range electrostatics. PET-MAD's energies favour large dipoles more than r²SCAN's do, so it probably exaggerates differences between layers. The slab's free faces can set its gap. The melt's height is fixed by an assumed volume for each oxide, which the added thickness mostly repeats.", "note": "This is one small glass. Its step scatters from glass to glass by 0.6 to 1.2 V, depending on the layer, so only the mean of many is a prediction. A state's shares are as our DFT code divides it among the atoms, and another division would give other shares.", "caution": "Some of these results are doubtful; see the notes after them.", "zero_of_the_shifts": "The blank only adds HfO₂ to HfO₂, which should shift nothing, yet its vacuum step lies 0.26 ± 0.05 V from that of the stack with no layer, for an unknown cause. So the zero of these shifts is unsure by about that much, and those from the blank were mostly more negative than the measured ones.", "threshold_shift_of_all_cells_V": {"mean": -0.801, "standard_error": 0.067, "cells": 128, "mean_from_the_stack_with_no_layer": -0.536}, "r2SCAN": {"vacuum_step_hafnia_less_silica_eV": -0.944, "slab_gap_eV": 3.759, "highest_filled_state_shares": {"O": 0.94, "Si": 0.0, "Hf": 0.03, "Sr": 0.01, "Pr": 0.01}, "lowest_empty_state_shares": {"O": 0.57, "Si": 0.21, "Hf": 0.02, "Sr": 0.02, "Pr": 0.19}, "threshold_shift_V": -0.701, "largest_force_left_eV_per_angstrom": 0.195, "dopants": {"Pr": {"effective_coordination_number": 5.73, "oxygen_bond_angstrom": 2.423, "share_of_its_oxygens_on_Si": 0.46, "share_of_its_oxygens_on_Hf": 0.58}, "Sr": {"effective_coordination_number": 5.38, "oxygen_bond_angstrom": 2.576, "share_of_its_oxygens_on_Si": 0.18, "share_of_its_oxygens_on_Hf": 0.82}}, "Si_O_Si_bridges": 42, "oxygens_on_one_Si": 11, "O_O_bonds": 0}, "structure_from_the_learned_potentials": {"cell_angstrom": [10.5, 10.5, 29.0], "elements": "O Si Si O O Si Si O O Si O O Si O O O O O Si O O O O O O O O O Si O O Si O O O Si Si O O O Si O O O Si O O Si O O Si Si Si O Si O O O O Si O O Si Si Si O Si Si O O O O O O Hf O Hf Hf O O O O Hf Hf O Hf O O O O O O Hf Hf O O Hf Hf O O Hf O O Hf Hf O O O O Hf Hf O O Hf O O Hf O O O O O Hf O O Hf O Hf O Hf O O O O Hf O O O Hf O O O O Hf O O Sr Pr O Pr Pr O O Pr Pr Sr O O O O O Pr O", "tags": "0111010000010110100011110101010100000000111101111010001110010101110110011122112221212211122212112211221222211112112111221212121112222212112211211111111111111111111", "positions_angstrom": [[0.079, 10.281, 7.54], [6.277, 1.469, 11.3], [7.621, 5.276, 10.069], [2.367, 2.34, 11.768], [1.404, 2.57, 7.336], [6.871, 3.375, 8.941], [5.028, 10.358, 6.904], [2.867, 2.865, 5.226], [10.083, 4.404, 7.559], [9.795, 4.608, 5.948], [2.537, 8.238, 8.308], [6.14, 2.277, 9.86], [1.362, 2.436, 5.714], [8.888, 8.451, 11.495], [5.526, 0.034, 11.034], [9.0, 10.304, 5.381], [3.907, 5.603, 9.552], [5.268, 10.115, 8.483], [1.043, 3.939, 8.136], [8.203, 4.44, 5.597], [8.628, 9.164, 8.96], [3.728, 6.429, 12.009], [10.203, 2.722, 11.77], [0.748, 8.366, 12.832], [4.459, 1.349, 6.6], [7.881, 1.279, 11.644], [0.972, 0.906, 5.324], [4.059, 8.35, 10.294], [0.024, 10.211, 5.902], [1.094, 3.704, 9.745], [4.045, 9.175, 6.371], [4.494, 9.235, 15.279], [6.815, 3.069, 7.38], [0.403, 8.743, 5.381], [2.076, 5.134, 7.741], [9.358, 0.05, 8.592], [3.682, 5.298, 7.963], [0.218, 3.483, 5.187], [10.279, 6.094, 5.498], [7.656, 1.917, 5.261], [3.387, 6.844, 10.492], [8.314, 6.193, 13.894], [8.455, 6.595, 9.734], [3.855, 0.021, 16.064], [0.621, 7.326, 6.121], [1.762, 6.849, 10.18], [3.691, 9.279, 13.826], [5.3, 9.346, 9.948], [6.538, 8.301, 10.155], [2.228, 7.192, 5.91], [7.054, 5.694, 13.157], [4.264, 2.882, 6.072], [7.805, 0.562, 6.126], [8.265, 0.832, 7.671], [9.48, 1.353, 11.338], [6.083, 9.033, 15.309], [6.331, 4.937, 9.129], [6.435, 10.212, 6.122], [4.238, 3.925, 7.329], [10.418, 9.045, 11.642], [4.31, 6.599, 7.209], [10.265, 0.116, 12.068], [3.308, 7.849, 6.919], [1.165, 3.407, 11.39], [1.142, 7.849, 9.028], [9.721, 1.065, 9.76], [7.058, 3.302, 5.809], [8.13, 8.157, 10.093], [0.496, 8.955, 10.068], [5.545, 3.432, 5.192], [0.199, 7.421, 7.706], [8.285, 3.807, 9.75], [7.228, 8.916, 18.464], [4.119, 5.756, 17.893], [4.216, 3.785, 22.287], [0.335, 3.788, 23.761], [5.611, 9.141, 19.694], [2.812, 7.424, 17.517], [5.632, 5.54, 21.804], [3.102, 5.535, 21.999], [2.776, 0.284, 23.809], [9.136, 2.862, 15.087], [6.88, 2.034, 23.387], [0.501, 5.415, 19.732], [8.354, 5.535, 21.999], [6.881, 9.034, 23.387], [4.281, 8.91, 18.195], [1.774, 0.263, 19.811], [7.047, 5.349, 11.613], [8.026, 7.283, 23.811], [5.585, 3.788, 23.759], [5.629, 2.038, 21.802], [10.427, 1.862, 16.188], [1.631, 9.032, 23.389], [6.852, 0.367, 19.93], [8.609, 7.245, 16.455], [1.631, 5.534, 23.39], [4.218, 7.285, 22.288], [9.73, 7.284, 20.176], [1.664, 7.085, 19.259], [1.631, 2.034, 23.387], [0.335, 0.288, 23.76], [1.673, 1.609, 17.687], [9.468, 3.785, 22.287], [9.467, 7.286, 22.287], [0.334, 7.289, 23.763], [0.38, 2.039, 21.804], [6.76, 3.892, 19.715], [9.752, 9.063, 18.255], [8.59, 7.336, 18.442], [5.299, 5.46, 19.634], [3.103, 9.034, 21.999], [9.728, 0.332, 20.093], [8.247, 3.79, 18.433], [8.026, 0.284, 23.81], [7.596, 4.452, 16.665], [8.37, 0.263, 18.527], [1.63, 3.85, 19.271], [2.776, 7.282, 23.812], [3.102, 2.037, 21.998], [7.17, 1.987, 18.064], [8.353, 9.036, 21.999], [3.19, 0.238, 18.171], [2.777, 3.784, 23.813], [1.777, 9.191, 17.746], [9.467, 0.286, 22.286], [4.343, 3.742, 20.17], [5.679, 2.071, 19.609], [8.86, 0.428, 16.513], [4.216, 0.286, 22.286], [5.584, 0.289, 23.76], [0.382, 5.539, 21.805], [8.353, 2.036, 21.997], [5.584, 7.288, 23.762], [0.698, 9.037, 19.62], [0.381, 9.038, 21.803], [0.887, 0.578, 15.034], [4.367, 0.283, 20.054], [6.882, 5.534, 23.389], [5.632, 9.038, 21.804], [4.703, 7.309, 20.232], [9.673, 3.786, 20.197], [8.027, 3.784, 23.812], [0.666, 2.048, 19.597], [4.407, 1.926, 18.025], [9.683, 2.219, 18.201], [10.316, 9.002, 15.846], [2.461, 7.229, 13.782], [5.57, 2.228, 12.514], [6.318, 6.762, 16.17], [9.718, 5.112, 15.584], [3.981, 7.702, 15.776], [0.889, 3.692, 16.202], [2.682, 0.981, 13.807], [2.978, 3.584, 17.032], [7.013, 1.887, 15.578], [9.667, 5.453, 18.198], [5.725, 5.476, 13.963], [6.882, 6.291, 18.629], [1.486, 6.854, 16.06], [3.511, 3.043, 14.67], [3.953, 3.995, 12.623], [1.549, 4.671, 12.318]]}, "structure_after_r2SCAN": {"cell_angstrom": [10.5, 10.5, 29.0], "elements": "O Si Si O O Si Si O O Si O O Si O O O O O Si O O O O O O O O O Si O O Si O O O Si Si O O O Si O O O Si O O Si O O Si Si Si O Si O O O O Si O O Si Si Si O Si Si O O O O O O Hf O Hf Hf O O O O Hf Hf O Hf O O O O O O Hf Hf O O Hf Hf O O Hf O O Hf Hf O O O O Hf Hf O O Hf O O Hf O O O O O Hf O O Hf O Hf O Hf O O O O Hf O O O Hf O O O O Hf O O Sr Pr O Pr Pr O O Pr Pr Sr O O O O O Pr O", "tags": "0111010000010110100011110101010100000000111101111010001110010101110110011122112221212211122212112211221222211112112111221212121112222212112211211111111111111111111", "positions_angstrom": [[0.079, 10.281, 7.54], [6.276, 1.434, 11.225], [7.551, 5.349, 9.934], [2.306, 2.309, 11.676], [1.404, 2.57, 7.336], [6.831, 3.402, 8.921], [5.028, 10.358, 6.904], [2.867, 2.865, 5.226], [10.083, 4.404, 7.559], [9.795, 4.608, 5.948], [2.537, 8.238, 8.308], [6.083, 2.298, 9.825], [1.362, 2.436, 5.714], [8.634, 8.64, 11.37], [5.576, -0.027, 10.995], [9.0, 10.304, 5.381], [3.91, 5.58, 9.546], [5.268, 10.115, 8.483], [1.043, 3.939, 8.136], [8.203, 4.44, 5.597], [8.595, 9.16, 8.839], [3.687, 6.268, 12.018], [10.159, 2.724, 11.749], [0.244, 8.217, 12.802], [4.459, 1.349, 6.6], [7.874, 1.242, 11.531], [0.972, 0.906, 5.324], [4.038, 8.315, 10.324], [0.024, 10.211, 5.902], [1.057, 3.722, 9.733], [4.045, 9.175, 6.371], [3.884, 8.86, 14.759], [6.815, 3.069, 7.38], [0.403, 8.743, 5.381], [2.076, 5.134, 7.741], [9.358, 0.05, 8.592], [3.682, 5.298, 7.963], [0.218, 3.483, 5.187], [10.279, 6.094, 5.498], [7.656, 1.917, 5.261], [3.419, 6.794, 10.531], [8.535, 5.897, 13.32], [8.478, 6.621, 9.661], [3.269, -0.364, 15.604], [0.621, 7.326, 6.121], [1.778, 6.859, 10.219], [3.11, 9.04, 13.327], [5.262, 9.303, 9.913], [6.455, 8.201, 9.919], [2.228, 7.192, 5.91], [7.078, 5.602, 12.908], [4.264, 2.882, 6.072], [7.805, 0.562, 6.126], [8.265, 0.832, 7.671], [9.463, 1.358, 11.29], [5.457, 8.593, 14.857], [6.327, 4.986, 8.923], [6.435, 10.212, 6.122], [4.238, 3.925, 7.329], [10.208, 9.038, 11.566], [4.31, 6.599, 7.209], [10.283, 0.118, 11.98], [3.308, 7.849, 6.919], [1.116, 3.381, 11.346], [1.145, 7.824, 9.034], [9.756, 1.084, 9.722], [7.058, 3.302, 5.809], [8.042, 8.168, 9.948], [0.397, 8.886, 10.054], [5.545, 3.432, 5.192], [0.199, 7.421, 7.706], [8.212, 3.853, 9.757], [6.609, 8.509, 17.934], [3.58, 5.399, 17.366], [3.586, 3.387, 21.784], [-0.296, 3.39, 23.258], [5.002, 8.728, 19.191], [2.166, 7.047, 17.04], [5.001, 5.142, 21.301], [2.472, 5.137, 21.496], [2.146, -0.114, 23.306], [8.618, 2.573, 14.636], [6.25, 1.636, 22.884], [-0.102, 5.032, 19.257], [7.723, 5.138, 21.496], [6.25, 8.636, 22.884], [3.703, 8.488, 17.677], [1.162, -0.15, 19.359], [6.776, 5.494, 11.366], [7.395, 6.886, 23.308], [4.955, 3.39, 23.256], [4.999, 1.64, 21.298], [9.859, 1.523, 15.739], [1.001, 8.635, 22.885], [6.237, -0.052, 19.417], [7.938, 6.841, 15.96], [1.0, 5.136, 22.886], [3.587, 6.887, 21.785], [9.122, 6.904, 19.68], [1.058, 6.682, 18.772], [1.0, 1.636, 22.884], [-0.295, -0.11, 23.257], [1.096, 1.226, 17.273], [8.838, 3.387, 21.784], [8.837, 6.889, 21.784], [-0.296, 6.892, 23.26], [-0.25, 1.641, 21.3], [6.136, 3.49, 19.276], [9.148, 8.67, 17.715], [8.002, 6.956, 17.931], [4.701, 5.07, 19.173], [2.473, 8.636, 21.496], [9.108, -0.072, 19.569], [7.636, 3.391, 18.007], [7.396, -0.114, 23.306], [6.986, 4.066, 16.275], [7.746, -0.145, 17.983], [1.012, 3.466, 18.819], [2.145, 6.884, 23.308], [2.472, 1.639, 21.495], [6.58, 1.614, 17.615], [7.722, 8.638, 21.496], [2.59, -0.166, 17.702], [2.146, 3.386, 23.309], [1.178, 8.801, 17.27], [8.836, -0.112, 21.783], [3.707, 3.354, 19.638], [5.086, 1.66, 19.122], [8.252, 0.087, 16.003], [3.586, -0.112, 21.783], [4.954, -0.109, 23.257], [-0.248, 5.142, 21.301], [7.723, 1.638, 21.494], [4.954, 6.89, 23.259], [0.066, 8.657, 19.121], [-0.249, 8.64, 21.3], [0.354, 0.225, 14.672], [3.753, -0.144, 19.561], [6.251, 5.136, 22.885], [5.001, 8.64, 21.301], [4.053, 6.91, 19.736], [9.052, 3.411, 19.712], [7.396, 3.386, 23.308], [0.062, 1.639, 19.115], [3.826, 1.495, 17.556], [9.099, 1.857, 17.715], [9.58, 8.652, 15.219], [1.826, 6.765, 13.395], [5.604, 2.189, 12.459], [5.579, 6.456, 15.914], [9.236, 4.76, 15.296], [3.291, 7.348, 15.256], [0.464, 3.26, 15.673], [2.221, 0.72, 13.599], [2.464, 3.227, 16.748], [6.392, 1.837, 15.084], [9.082, 5.074, 17.718], [5.834, 5.272, 13.795], [6.296, 5.93, 18.246], [0.846, 6.382, 15.63], [3.4, 2.776, 14.529], [3.921, 3.829, 12.616], [1.46, 4.635, 12.304]]}, "notes_on_the_results": {"known_limit": "Where our DFT code holds a lanthanide's 4f shell in the core, it uses pslibrary's PAW files with an added f projector. That projector was set by agreement with VASP, so a repeat in VASP isn't wholly independent. "}, "run_times": ["melt and quench of 2 cells with the learned potential PET-MAD, 64 runs (163 atoms): 2,326 to 5,967 s each on 4 vCPUs (AMD EPYC, Intel Xeon).", "r²SCAN relaxation in our DFT code, 128 runs (163 atoms): 181 to 1,067 s each on 16 vCPUs (AMD EPYC, Intel Xeon).", "HSE06 single point in our DFT code, 4 runs (163 atoms): 485 to 1,467 s each on 16 vCPUs (AMD EPYC, Intel Xeon)."]}